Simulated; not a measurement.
{"formula": "SrPtSb", "space_group": "P6_3/mmc", "property": "electric field gradients and quadrupole couplings", "method": {"name": "r²SCAN+rVV10", "program": "dft", "known_error": "These runs use's own PAW data, which differ from the ground state's."}, "notes": ["The gradients are for atoms at rest. Vzz is the tensor's principal value of largest size. A coupling is the size of eQVzz/h, for the isotope's tabulated quadrupole moment Q (Stone, IAEA, INDC(NDS)-0833, 2021). A site's number counts its element's sites in the structure's order.", "Spin–orbit coupling is left out, which can move the gradients at and beside Pt and Sb. In our tests it moved some heavy elements' by next to nothing, and Bi's in Bi₂Se₃ by over half.", "We haven't compared a gradient at Pt with measurement, so the known error doesn't cover it."], "caution": "Some of these results are doubtful; see the notes after them.", "values": {"sites": {"Sr1": {"Vzz_1e21_V_per_m2": -1.94, "asymmetry": 0.0, "isotope": "87Sr", "quadrupole_coupling_size_MHz": 14.3, "highest_NQR_line_MHz": 2.38}, "Sr2": {"Vzz_1e21_V_per_m2": -1.79, "asymmetry": 0.0, "isotope": "87Sr", "quadrupole_coupling_size_MHz": 13.2, "highest_NQR_line_MHz": 2.2}, "Pt": {"Vzz_1e21_V_per_m2": 22.5, "asymmetry": 0.0, "Vzz_axis": "along c"}, "Sb": {"Vzz_1e21_V_per_m2": -6.88, "asymmetry": 0.0, "isotope": "121Sb", "quadrupole_coupling_size_MHz": 90.3, "highest_NQR_line_MHz": 27.1}}}, "structure": {"cell": {"a": 4.506, "c": 18.171}, "sites": [["Sr", "2a", 0, 0, 0], ["Sr", "2b", 0, 0, 0.25], ["Pt", "4f", "1/3", "2/3", 0.1234], ["Sb", "4f", "1/3", "2/3", 0.6265]], "relaxed_in": "r²SCAN+rVV10", "starting_structure": "a calculated one from the Alexandria database"}, "ground_state": {"method": "r²SCAN+rVV10", "program": "dft", "energy_above_hull_meV_per_atom": 10, "magnetic_order": "none"}, "notes_on_the_results": {"notes": ["By Löwdin's projections in the DFT code, Pt's d orbitals hold 9.15 electrons, and dxy + dx²−y² − (dxz + dyz)/2 − dz² is −0.16, with z along the axis of Vzz. These counts move charge from anions to cations, so they compare only between sites with like neighbours, and to about 0.03 electron. A positive imbalance makes Vzz more positive, but uneven p orbitals, which aren't counted, often outweigh it.", "The gradient at Pt is what is left of large parts that cancel.", "At Sr1, Sr2 and Sb, a coarser mesh of k-points may change the gradient by up to a quarter, or by 0.04 × 10²¹ V/m² where it is small.", "The remaining notes are on the crystal's structure and ground state.", "The crystal lies 10 meV per atom above another structure of this formula, one from Alexandria in space group I4_1md."]}, "run_times": {"this_property": ["r²SCAN+rVV10 single point with electric field gradients (12 atoms, 784 k-points): 45 s on 4 vCPUs (Intel Xeon).", "r²SCAN+rVV10 single point with electric field gradients on a coarser k-mesh as a check (12 atoms, 363 k-points): 35 s on 4 vCPUs (Intel Xeon).", "r²SCAN+rVV10 single point (12 atoms, 363 k-points): 45 s on 4 vCPUs (Intel Xeon).", "Together these used 8.3 vCPU-minutes."]}}